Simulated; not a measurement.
{"formula": "CaZnAsCl", "space_group": "R-3m", "property": "relaxed structure and formation energy", "method": {"name": "r²SCAN+rVV10", "program": "dft", "known_error": "On layered crystals in our tests, it missed measured formation enthalpies by 0.08 eV per atom and volumes by 1.9% on average. Its competing phases and elements may have used any of our builds. Put on one zero, their energies agreed within 0.13 meV per atom in nine of ten, but about one magnetic run in fifty ended in another state."}, "notes": ["A learned potential took the relaxation's first steps, and DFT finished it. No distortion of lower symmetry was looked for, except any that an order of spins or orbitals brings, so the crystal may be unstable against one.", "The hull is built from a list of measured and predicted phases of these elements, in the same method. Most of those were relaxed by a learned potential and then loosely by DFT, which in a few left the potential's cell as it was.", "The formation energy is relative to fcc Ca, hcp Zn, grey As and Cl₂ molecules.", "Our list of phases has no other structure of this formula, so none was compared.", "The gap in r²SCAN+rVV10 is typically 20 to 30% too narrow, by our tests."], "values": {"formation_energy_eV_per_atom": -1.537, "energy_above_hull_meV_per_atom": 17, "cohesive_energy_eV_per_atom": 3.6, "band_gap_eV": 1.33, "gap_is_direct": true, "least_direct_gap_eV": 1.33, "density_g_per_cm3": 3.89, "volume_Å3_per_atom": 23.01, "magnetic_order": "none", "dimensions_of_bonding": 2, "is_polar": false, "nearest_neighbours_Å": {"Zn–As": 2.5, "Ca–Cl": 2.74}, "neighbours": {"Ca": "3 Cl at 2.74 Å and 3 As at 3.00 Å [CaCl₃As₃ octahedron, angles 87 to 98°]", "Zn": "4 As (3 at 2.50 and 1 at 2.58 Å) and 3 Zn at 2.99 Å [ZnAs₄ tetrahedron]", "As": "4 Zn (3 at 2.50 and 1 at 2.58 Å) and 3 Ca at 3.00 Å", "Cl": "3 Ca at 2.74 Å"}, "shortest_distances_of_other_pairs_Å": {"Ca–Zn": 3.53}, "lowest_mixture_of_other_formulas": [{"formula": "CaZn2As2", "space_group": "P-3m1", "share_of_atoms": 0.625, "formation_energy_eV_per_atom": -0.802, "structure_is_from": "the Materials Project"}, {"formula": "CaCl2", "space_group": "Pbca", "share_of_atoms": 0.375, "formation_energy_eV_per_atom": -2.808, "structure_is_by_analogy": true}], "energy_above_that_mixture_meV_per_atom": 17}, "structure": {"cell": {"a": 4.122, "c": 37.528}, "sites": [["Ca", "6c", 0, 0, 0.0934], ["Zn", "6c", 0, 0, 0.3093], ["As", "6c", 0, 0, 0.3781], ["Cl", "6c", 0, 0, 0.2038]], "relaxed_in": "r²SCAN+rVV10", "before_relaxation": {"source": "a calculated one from the Alexandria database", "space_group": "R-3m", "cell": {"a": 4.178, "c": 39.573}, "sites": [["Ca", "6c", 0, 0, 0.0897], ["Zn", "6c", 0, 0, 0.3102], ["As", "6c", 0, 0, 0.3765], ["Cl", "6c", 0, 0, 0.2092]]}}, "notes_on_the_results": {"notes": ["Through its 3 As and 3 Cl, Ca shares edges with 6 Ca and 3 Zn, and corners with 6 Zn. Through its 4 As, Zn shares edges with 3 Ca and 3 Zn, and corners with 6 Ca and 6 Zn (Zn–As–Zn 111°).", "The strongest bonds, judged by their lengths, form layers, and the shortest contact between those is Cl–Cl at 3.67 Å.", "The CaCl₂ in the mixture lies 10 meV per atom below a measured form, which is in space group Pnnm (COD 1011280).", "No moments survive from a start with parallel spins.", "The band gap is direct, at Γ. The conduction bands are as low at the zone-boundary point k = (0, 0, 1.5), to within 0.01 eV. Here k is in the reciprocal axes of the conventional cell."]}, "run_times": {"relaxation_and_ground_state": ["The learned potential PET-MAD, first guess at the structure, which DFT may not use (8 atoms): 13 s on 4 vCPUs (AMD EPYC).", "r²SCAN+rVV10 single point (8 atoms, 64 k-points, spin-polarised): 15 s on 4 vCPUs (Intel Xeon).", "r²SCAN+rVV10 relaxation (8 atoms, 64 k-points, 7 steps): 22 s on 4 vCPUs (Intel Xeon).", "r²SCAN+rVV10 relaxation (8 atoms, 256 k-points, 2 steps): 8 s on 16 vCPUs (Intel Xeon).", "r²SCAN+rVV10 single point with band energies, 2 runs (8 atoms, 64 k-points): 10 s (bands at 6 k-points) and 21 s (bands at 48 k-points) on 4 vCPUs (Intel Xeon).", "Together these used 7.5 vCPU-minutes."]}}